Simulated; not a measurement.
{"film": "amorphous Ga–Zn oxide (Ga:Zn = 1:5)", "defect": "an oxygen vacancy", "method": "Plane-wave PAW DFT in VASP 6.6.1, with the potentials In_d, Ga_d_GW, Zn, O and H, at 450 eV, in a periodic amorphous cell of about 72 metal atoms, made self-consistent at the one k-point (¼, ¼, ¼). Each run begins with a rough one in PBEsol, which in a charged cell gives a BRMIX warning, as it starts from neutral atoms. Every run is a single point at a structure that r²SCAN relaxed in our DFT code, in a cell that a learned potential had quenched. A defect's structure is a minimum from a search about one site. It needn't be the lowest there, nor its charge the stable one. The cell has one defect for about 100 O, and a uniform background cancels any charge. Its O are matched to the perfect film's by the least movement, which also names any vacant site, and a distance from the defect is from the nearest of that site and its H. r²SCAN and LAK are meta-GGAs, and HSE06 is a screened hybrid. A shift is a core electron's binding energy, as XPS sees it, less its element's mean in the perfect cell. An initial-state shift has no hole, and is that of the depth of r²SCAN's 1s level, for the metals too. A shift with the hole comes from the cost in total energy of taking an electron from one atom's O 1s, In 3d, Ga 2p or Zn 2p shell and out of the cell, while the valence electrons relax, without spin, and the atoms and the other core electrons are held. That cost less the 1s level's depth is set against its mean over eight O, or two atoms of that metal, drawn at random from the perfect cell, and the difference is added to the initial-state shift. A defect's cell is aligned with the perfect one on the levels of the half of the atoms that lie furthest from the defect. The atoms described are any hydroxyl's O, the nearest metal to any H on metal and, where electrons are trapped, the nearby metal or pair of metals whose spheres gain most s electrons in r²SCAN. Beside an H, those must also match the metals that hold the electrons in our DFT code. If that leaves no O or no metal, the most changed one is added, which is that within 4 Å whose 1s level the defect moves most, up or down. In, Ga and Zn count as bonded to O within 2.65, 2.35 and 2.5 Å, and to H within 2.45, 2.2 and 2.25, and H to O within 1.3.", "film's_making": "The film is modelled by 7 cubic, periodic and stoichiometric cells of 150 atoms, with no surface and no hydrogen of their own. A learned potential cooled each from a melt, at 30 K/ps from 1,900 to 700 K, at no pressure. Most compositions were cooled more slowly, but those like this one then tend to crystallise. 1 more of this film's cells was dropped for beginning to crystallise. r²SCAN relaxed the cells to zero pressure, though a cube keeps a shear stress of about 1 GPa, and aged them: it put a vacancy (neutral, and +2) or a proton at each O, or a hydride beside each metal atom, relaxed, undid that and relaxed again, and kept any form that was over 0.04 eV lower with no O–O or metal–metal bond. A wider search can still find lower ones. A sputtered or ALD film isn't made so, and its structure may differ.", "known_errors": "An initial-state shift can have the wrong sign beside a defect: in our first 450 or so defects, r²SCAN's hole added 0.4 to 1.0 eV at a hydroxyl, and took 0.3 to 1.0 eV from a metal with trapped electrons, 0.2 ± 0.1 from a hydride's metal and 0.1 ± 0.2 from an O beside a vacancy. Beside a charged defect that was alone, with no free carriers, the shifts would be roughly 0.2 eV higher for each positive charge and lower for each negative one, which can be 100% of them, and that isn't added. The few drawn atoms leave the zero of the shifts with a hole unsure by about 0.04 eV, or 8% of a shift of 0.5 eV. In five defects' cells, a cutoff of 600 eV or four k-points moved r²SCAN's shifts by at most 0.01 eV, or 2% of their mean size. Between gases, such shifts were within about 5% of those of PySCF with all electrons, though each metal had only two or three gases. No larger cell was tried, and no second code has repeated a film.", "lab_check": "Against hydroxyls' measured O 1s shifts in eight crystalline hydroxides and oxyhydroxides, r²SCAN's were 14% (0.16 eV) off on average, mostly too small, which passes our bar of 25%. LAK's and HSE06's were 12% off. In amorphous InGaZnO₄, ZnGa₂O₄ and ZnAl₂O₄, seven separations of O 1s from a metal's line, less the same in that metal's own oxide, were 92% (0.23 eV) off in r²SCAN, which misses that bar, though the sources themselves scatter by 0.1 to 0.3 eV. The shifts of metal–metal bonds in GaSe and InSe had the right sign and were 33% too small, but are too few for a test. No shift at a vacancy or a hydride was checked.", "series": "XPS shifts: oxygen vacancies in amorphous Ga–Zn oxide (Ga:Zn = 1:5)", "cell": {"name": "cell 1, site 86, from a later search", "atoms_with_no_defect": "Ga12 Zn60 O78", "side_Å": 12.43, "film's_density_g/cm³": 5.27}, "charge": "+2", "metals_about_the_vacant_site_in_the_perfect_film": "GaZn3", "atoms_within_4_Å_of_the_defect_or_described_below,_by_their_numbers_in_this_cell,_xyz_in_Å": "the vacant site: 0.00 0.00 0.00; Zn 64: 1.72 1.40 0.19; Zn 22: -2.08 0.61 -1.08; O 73: 0.41 2.23 1.23; Zn 14: -1.10 1.23 2.25; O 95: 1.19 -1.71 -1.96; O 83: -2.56 0.90 0.91; O 88: 1.45 -2.25 1.08; Ga 0: 2.29 -1.73 -0.45; O 119: 2.94 0.00 -0.20; O 118: -1.25 -0.25 -2.70; Ga 3: 0.15 -1.94 2.38; Ga 8: -0.50 -1.91 -2.52; O 89: -1.68 2.53 -1.14; O 132: -0.71 -0.49 3.20; Zn 25: -0.66 3.59 0.16; O 117: -1.20 -3.02 1.73; O 75: -1.56 -3.01 -1.52; O 102: 2.47 2.45 -1.32; Ga 2: -2.13 -3.09 0.16", "about_this_form": ["The film doesn't go back once this defect is undone, so its changes include a lasting rearrangement."], "atoms": [{"line": "O 1s of atom 83", "is": "the most changed O within 4 Å", "neighbours_(and_how_many_O_each_metal_has)": "Zn at 2.00 Å (4 O), Zn at 2.01 Å (4 O), Zn at 2.05 Å (4 O), Zn at 2.06 Å (4 O)", "from_the_defect_Å": 2.86, "in_the_perfect_film": "Zn at 1.85 Å (3 O), Zn at 1.94 Å (4 O), Zn at 1.95 Å (4 O)", "moved_from_there_Å": 0.42, "initial-state_shift_in_r²SCAN_eV": 0.3, "of_which_the_change_from_the_perfect_film_eV": 0.67, "shift_with_the_hole_eV": {"r²SCAN": -0.03, "LAK": -0.03, "HSE06": -0.05}}, {"line": "Zn 2p of atom 64", "is": "the most changed metal within 4 Å", "neighbours": "O at 1.86, 1.90 and 1.99 Å; nearest metal Zn at 2.85 Å", "from_the_defect_Å": 2.22, "in_the_perfect_film": "O at 1.90, 1.96, 2.03 and 2.10 Å; nearest metal Ga at 2.72 Å", "moved_from_there_Å": 0.3, "initial-state_shift_in_r²SCAN_eV": 1.44, "of_which_the_change_from_the_perfect_film_eV": 0.84, "shift_with_the_hole_eV": {"r²SCAN": 1.36, "LAK": 1.36, "HSE06": 1.43}}], "other_atoms_within_4_Å": {"columns": "the atom (and its neighbours), its distance from the defect in Å, its initial-state shift in r²SCAN, and the change in that from the perfect film, in eV", "rows": ["Zn 22 (4 O) 2.42 0.26 0.20", "O 73 (Zn4) 2.58 0.90 0.59", "Zn 14 (4 O) 2.80 0.39 0.23", "O 95 (Ga2Zn) 2.86 -0.21 -0.41", "O 88 (Ga2Zn) 2.88 0.27 0.25", "Ga 0 (4 O) 2.90 -0.06 -0.09", "O 119 (GaZn3) 2.94 0.66 0.41", "O 118 (GaZn3) 2.99 0.15 0.10", "Ga 3 (4 O) 3.08 0.38 0.05", "Ga 8 (4 O) 3.20 -0.13 -0.13", "O 89 (Zn4) 3.24 -0.14 -0.03", "O 132 (GaZn3) 3.31 0.45 0.08", "Zn 25 (4 O) 3.65 0.21 0.46", "O 117 (Ga2Zn) 3.68 0.16 0.15", "O 75 (Ga2Zn) 3.72 0.09 -0.09", "O 102 (Zn4) 3.72 0.59 0.03", "Ga 2 (4 O) 3.76 0.13 -0.11"]}, "initial-state_shifts_in_r²SCAN_of_the_cell's_77_O": {"mean_change_from_the_perfect_film_of_the_11_within_4_Å_eV": 0.16, "greatest_eV": {"here": 1.43, "at_the_same_sites_in_the_perfect_film": 1.13}, "number_over_+0.8_eV": {"here": 2, "at_the_same_sites_in_the_perfect_film": 1}}, "rough_addition_to_the_shifts_beside_the_defect_if_it_were_alone,_with_no_background_or_free_carriers,_as_a_point_charge_in_the_film's_calculated_static_permittivity_eV": 0.48, "mean_seconds_for_one_hole_on_16_vCPUs,_with_the_last_two_starting_from_r²SCAN's_orbitals": {"the start in PBEsol": 183, "r²SCAN": 238, "LAK": 292, "HSE06": 1940}, "run_times": ["r²SCAN ground state, with core levels and field gradients, in VASP, 2 runs (149 to 150 atoms): 291 to 583 s each on 16 vCPUs (AMD EPYC, Intel Xeon).", "single points with a core hole in r²SCAN, then LAK, then HSE06, in VASP, 2 runs (149 atoms): 2,560 to 2,747 s each on 16 vCPUs (AMD EPYC, Intel Xeon).", "LAK ground state, with core levels and field gradients, in VASP (149 atoms): 425 s on 16 vCPUs (Intel Xeon).", "HSE06 ground state, with core levels and field gradients, in VASP (149 atoms): 3,250 s on 16 vCPUs (Intel Xeon)."]}